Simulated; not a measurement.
{"formula": "YMnCo4", "space_group": "F-43m", "property": "electric field gradients and quadrupole couplings", "method": {"name": "r²SCAN", "program": "dft", "known_error": "In our tests on 74 crystals, none a known magnet or with a U, 83 quadrupole couplings lay typically 10% from the measured ones, but small ones can be far off, and in four salts with nearly degenerate d orbitals Fe's Mössbauer splittings were mostly 1.6 to 3 times too large."}, "notes": ["The gradients are for atoms at rest. Vzz is the tensor's principal value of largest size. A coupling is the size of eQVzz/h, for the isotope's tabulated quadrupole moment Q (Stone, IAEA, INDC(NDS)-0833, 2021).", "The gradients are those of the magnetic state, whose order, uneven filling of the orbitals or slight distortion can give a site a gradient or an asymmetry that the structure's symmetry forbids. Where it makes a site's atoms differ, the largest is given. An NQR line leaves out the hyperfine field of that order, which would split it.", "The remaining notes are on the crystal's structure and ground state.", "r²SCAN puts the magnetic metals Cr, Fe and Co too low in energy beside many of their compounds, so one that has been made can seem unstable, most of all where that element is among its competing phases.", "r²SCAN can give a metal moments that are too large, or that the real one lacks, and can choose the wrong order."], "values": {"sites": {"Y": {"Vzz_1e21_V_per_m2": 0.0}, "Mn": {"Vzz_1e21_V_per_m2": 0.0}, "Co": {"Vzz_1e21_V_per_m2": -2.53, "asymmetry": 0.0, "Vzz_axis": "along ⟨111⟩", "isotope": "59Co", "quadrupole_coupling_size_MHz": 25.7, "highest_NQR_line_MHz": 5.5}}}, "structure": {"cell": {"a": 6.945}, "sites": [["Y", "4a", 0, 0, 0], ["Mn", "4c", 0.25, 0.25, 0.25], ["Co", "16e", 0.6242, 0.6242, 0.6242]], "relaxed_in": "r²SCAN", "starting_structure": "a calculated one from the Alexandria database"}, "ground_state": {"method": "r²SCAN", "program": "dft", "energy_above_hull_meV_per_atom": 32, "magnetic_order": "ferromagnetic"}, "notes_on_the_results": {"notes": ["Among the atoms of Co, Vzz lies along 4 different directions.", "By Löwdin's projections, Co's d orbitals hold 7.78 electrons, and dxy + dx²−y² − (dxz + dyz)/2 − dz² is +0.13, with z along the axis of Vzz. These counts move charge from anions to cations, so they compare only between sites with like neighbours, and to about 0.03 electron. A positive imbalance makes Vzz more positive, but uneven p orbitals, which aren't counted, often outweigh it.", "The remaining notes are on the crystal's structure and ground state.", "The search of magnetic orders also led to another form, with space group I-4m2 and 13.95 Å³ per atom, which is 4 meV per atom lower."]}, "run_times": {"this_property": ["r²SCAN single point with electric field gradients (6 atoms, 17×17×17 k-mesh, spin-polarised): 32 s on 16 vCPUs (AMD EPYC).", "r²SCAN single point with electric field gradients (6 atoms, 13×13×13 k-mesh, spin-polarised): 56 s on 4 vCPUs (AMD EPYC).", "r²SCAN single point (6 atoms, 1,024 k-points, spin-polarised): 40 s on 4 vCPUs (AMD EPYC).", "Together these used 15 vCPU-minutes."]}}